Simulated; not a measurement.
{"formula": "KSn2VCl8", "space_group": "P-1", "property": "Bader charges", "method": {"name": "r²SCAN+U+rVV10 (U = 1 eV on V), with Bader's analysis of the density", "program": "our DFT code", "known_error": "In our tests on over 100 crystals, our DFT code's and VASP's mean charges of an element differed by 0.01 e in the median, and by about 0.3 e at most, in perchlorates, where our DFT code's match a calculation with all the electrons."}, "notes": ["A Bader charge is not an oxidation state: in a salt it's usually smaller, and in an alloy it also counts how the atoms share the space.", "Our own script averages the atoms' charges, and gives any maximum of the density on a bond between two like atoms of a non-metal or metalloid to those atoms.", "The values leave out spin–orbit coupling.", "The remaining notes are on the crystal's structure and ground state.", "In our tests on five chlorides and bromides, the gap in r²SCAN with a U was up to 1.5 eV too narrow.", "r²SCAN+U+rVV10 can choose the wrong magnetic order, or give one to a crystal that really has none."], "caution": "The crystal's structure or ground state is in some doubt; see the notes after the results.", "structure": {"cell": {"a": 6.354, "b": 6.49, "c": 8.19, "alpha": 87.18, "beta": 72.48, "gamma": 95.45}, "sites": [["K", "1a", 0, 0, 0], ["Sn", "2i", 0.3654, 0.4493, 0.2699], ["V", "1b", 0, 0, 0.5], ["Cl", "2i", 0.0986, 0.694, 0.6118], ["Cl", "2i", 0.2226, 0.1973, 0.6318], ["Cl", "2i", 0.2514, 0.5654, 0.0023], ["Cl", "2i", 0.3223, 0.0431, 0.2343]], "relaxed_in": "r²SCAN+U+rVV10 (U = 1 eV on V)", "starting_structure": "a calculated one from the Alexandria database"}, "values": {"mean_charges_e": {"K": 0.88, "Sn": 1.34, "V": 1.76, "Cl": -0.67}, "mean_basin_volumes_Å3": {"K": 22.2, "Sn": 24.1, "V": 9.4, "Cl": 29.9}}, "ground_state": {"method": "r²SCAN+U+rVV10", "program": "our DFT code", "energy_above_hull_meV_per_atom": 42, "magnetic_order": "ferromagnetic", "kind_of_order_is_decided_in_this_method": false}, "notes_on_the_results": {"notes": ["The remaining notes are on the crystal's structure and ground state.", "The crystal's relaxation moved far from the starting structure.", "The magnetic order is undecided, since the lowest states are too close to rank with confidence.", "The gap depends on the order: in r²SCAN+U+rVV10 and on the same k-points, another state, with opposed spins and no net moment, has a gap that is 0.19 eV wider."]}, "run_times": {"this_property": ["Our DFT code, r²SCAN+U+rVV10 single point with Bader charges (12 atoms, 144 k-points, spin-polarised): 76 s on 16 vCPUs (Intel Xeon)."]}}